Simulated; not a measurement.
{"formula": "NiRh9Pt2", "space_group": "P4/mmm", "property": "orbital make-up of the electronic states", "method": {"name": "r²SCAN, with Löwdin's projections of the states", "program": "our DFT code", "known_error": "In our tests on 61 crystals, our DFT code and VASP agreed within 0.05 eV on a centre and 1 point on a share nine times in ten, but another choice of orbitals often changes a share by 10 to 60% of itself, and typically moves a centre by 0.1 eV, or by 0.3 for an early metal's d and 0.7 for a metal's p."}, "notes": ["Our DFT code projects the states on free atoms' orbitals, made orthogonal by Löwdin's method, and our own script averages over energy, so counts and shares are approximate.", "A shell's centre is the mean energy of the middle 80% of its filled states, over all its element's atoms, and its marks are the means around their 10% and 90% points. Its count includes its share of the bonds, so a formally empty shell has one too.", "Energies are from the Fermi level, and states are counted down to −12 eV. A shell may have gaps between its marks, so its centre is a mean and needn't be a level. Weight in a distant band can pull a mark far out, and the centre too.", "Densities of states are of both spins, and are converged to about 5%, except beside narrow peaks and in dips. Those at the Fermi level are averaged over about 0.1 eV, so beside a steep edge they take in its tail.", "The rest of the states lies in shells that aren't named, such as most elements' outer s, or in no orbital, as between the atoms. Most metals' empty p shells aren't projected on, so their neighbours' counts and shares take in part of that weight.", "These states are calculated without spin–orbit coupling, which would split Pt 5d.", "The remaining notes are on the crystal's structure and ground state.", "r²SCAN can give a metal moments that are too large, or that the real one lacks, and can choose the wrong order."], "caution": "The crystal's structure or ground state is in some doubt; see the notes after the results.", "structure": {"cell": {"a": 3.811, "c": 11.4}, "sites": [["Ni", "1a", 0, 0, 0], ["Rh", "1c", 0.5, 0.5, 0], ["Rh", "2e", 0, 0.5, 0.5], ["Rh", "2h", 0.5, 0.5, 0.3309], ["Rh", "4i", 0, 0.5, 0.1608], ["Pt", "2g", 0, 0, 0.3313]], "relaxed_in": "r²SCAN", "starting_structure": "a calculated one from the Alexandria database"}, "values": {"filled_shells": {"Ni 3d": {"electrons_per_atom": 8.7, "centre_eV": -2.29, "lower_mark_eV": -4.3, "upper_mark_eV": -0.7}, "Rh 4d": {"electrons_per_atom": 8.2, "centre_eV": -3.0, "lower_mark_eV": -5.6, "upper_mark_eV": -0.6}, "Pt 5d": {"electrons_per_atom": 8.8, "centre_eV": -4.09, "lower_mark_eV": -6.0, "upper_mark_eV": -1.2}}, "states_at_the_fermi_level_per_eV_per_atom": 1.22, "mean_states_per_eV_per_atom_in_ranges_from_the_fermi_level": {"−1.5 to 0 eV": 1.34, "−0.3 to 0 eV": 1.21, "0 to 0.3 eV": 1.44, "0 to 1.5 eV": 0.94}, "shares_at_the_fermi_level_percent": {"Rh 4d": 77, "Pt 5d": 13, "Ni 3d": 5, "the rest": 5}, "states_at_the_fermi_level_per_eV_per_atom_of_its_element": {"Ni 3d": 0.75, "Rh 4d": 1.26, "Pt 5d": 0.92}}, "ground_state": {"method": "r²SCAN", "program": "our DFT code", "energy_above_hull_meV_per_atom": 33, "magnetic_order": "ferromagnetic", "kind_of_order_is_decided_in_this_method": false}, "notes_on_the_results": {"notes": ["Within 1.5 eV of the Fermi level the density of states, per eV and atom and averaged over about 0.1 eV, is highest (1.66) at +0.40 eV. Within 1.5 eV of the Fermi level it is lowest (0.23) at +1.45 eV.", "The remaining notes are on the crystal's structure and ground state.", "The magnetic order is undecided, since the lowest states are too close to rank with confidence."]}, "run_times": {"this_property": ["Our DFT code, r²SCAN single point with density of states (12 atoms, 243 k-points, 1,734-point k-mesh for the density of states, spin-polarised): 68 s on 16 vCPUs (Intel Xeon)."]}}